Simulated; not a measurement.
{"formula": "La2PtGa5", "space_group": "Cmcm", "property": "orbital make-up of the electronic states", "method": {"name": "r²SCAN, with Löwdin's projections of the states", "program": "our DFT code", "known_error": "In our tests on 61 crystals, our DFT code and VASP agreed within 0.05 eV on a centre and 1 point on a share nine times in ten, but another choice of orbitals often changes a share by 10 to 60% of itself, and typically moves a centre by 0.1 eV, or by 0.3 for an early metal's d and 0.7 for a metal's p."}, "notes": ["Our DFT code projects the states on free atoms' orbitals, made orthogonal by Löwdin's method, and our own script averages over energy, so counts and shares are approximate.", "A shell's centre is the mean energy of the middle 80% of its filled states, over all its element's atoms, and its marks are the means around their 10% and 90% points. Its count includes its share of the bonds, so a formally empty shell has one too.", "Energies are from the Fermi level, and states are counted down to −12 eV, or −17 for La 5d, Ga 4s and Ga 4p. A shell may have gaps between its marks, so its centre is a mean and needn't be a level. Weight in a distant band can pull a mark far out, and the centre too.", "Densities of states are of both spins, and are converged to about 5%, except beside narrow peaks and in dips. Those at the Fermi level are averaged over about 0.1 eV, so beside a steep edge they take in its tail.", "The rest of the states lies in shells that aren't named, such as most elements' outer s, or in no orbital, as between the atoms. Most metals' empty p shells aren't projected on, so their neighbours' counts and shares take in part of that weight.", "The d shell of La is wide enough to take in part of the neighbours' states, so its weight in the filled states and at the Fermi level can be too high.", "The f shell of La is empty in the free atom, so its count is mixed in from other states, and its weight in the filled states and at the Fermi level depends much on the projection.", "These states are calculated without spin–orbit coupling, which would split Pt 5d."], "structure": {"cell": {"a": 4.25, "b": 17.91, "c": 9.024}, "sites": [["La", "4a", 0, 0, 0], ["La", "4c", 0, 0.2047, 0.25], ["Pt", "4c", 0, 0.5664, 0.25], ["Ga", "4c", 0, 0.4254, 0.25], ["Ga", "8f", 0, 0.1792, 0.6115], ["Ga", "8f", 0, 0.3603, 0.513]], "relaxed_in": "r²SCAN", "starting_structure": "a calculated one from the Alexandria database"}, "values": {"filled_shells": {"La 5d": {"electrons_per_atom": 2.0, "centre_eV": -2.69, "lower_mark_eV": -6.9, "upper_mark_eV": -0.4}, "La 4f": {"electrons_per_atom": 0.2, "centre_eV": -1.73, "lower_mark_eV": -4.6, "upper_mark_eV": -0.2}, "Pt 5d": {"electrons_per_atom": 9.0, "centre_eV": -3.37, "lower_mark_eV": -4.5, "upper_mark_eV": -2.2}, "Ga 4s": {"electrons_per_atom": 1.0, "centre_eV": -6.6, "lower_mark_eV": -9.5, "upper_mark_eV": -2.4}, "Ga 4p": {"electrons_per_atom": 2.1, "centre_eV": -3.1, "lower_mark_eV": -7.6, "upper_mark_eV": -0.7}}, "states_at_the_fermi_level_per_eV_per_atom": 0.31, "mean_states_per_eV_per_atom_in_ranges_from_the_fermi_level": {"−1.5 to 0 eV": 0.45, "−0.3 to 0 eV": 0.38, "0 to 0.3 eV": 0.34, "0 to 1.5 eV": 0.47}, "shares_at_the_fermi_level_percent": {"Ga 4p": 40, "La 5d": 36, "Pt 5d": 7, "La 4f": 5, "Ga 4s": 4, "the rest": 7}, "states_at_the_fermi_level_per_eV_per_atom_of_its_element": {"La 5d": 0.44, "La 4f": 0.067, "Pt 5d": 0.17, "Ga 4s": 0.019, "Ga 4p": 0.2}}, "ground_state": {"method": "r²SCAN", "program": "our DFT code", "energy_above_hull_meV_per_atom": 88, "magnetic_order": "none"}, "notes_on_the_results": {"notes": ["Within 1.5 eV of the Fermi level the density of states, per eV and atom and averaged over about 0.1 eV, is highest (0.70) at −1.40 eV. Within 1.5 eV of the Fermi level it is lowest (0.31) at the Fermi level."]}, "run_times": {"this_property": ["Our DFT code, r²SCAN single point with density of states (16 atoms, 324 k-points, 2,048-point k-mesh for the density of states): 2.9 min on 16 vCPUs (Intel Xeon)."]}}